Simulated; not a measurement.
{"formula": "Be2Si2As3P", "space_group": "C2", "property": "point defect", "of": {"defect": "O on P's site"}, "method": {"name": "r²SCAN supercell at one k-point, searched from several starting structures in PBEsol, corrected for its size, and set against HSE06's band edges", "program": "VASP 6.6.1, with our DFT code for the band edges and the permittivity, and pydefect 0.10.1 for the correction", "known_error": "Twenty donors' levels were 0.15 eV from measured ones on average, but the seven deeper than 0.1 eV were 0.4 off and the worst 1.4; formation energies were 0.5 eV off for Schottky and Frenkel pairs, nearly all in halides, and a like calculation of neutral oxygen vacancies was 0.8 eV off."}, "notes": ["Charges from +1 to −1 were calculated, in a supercell of 48 atoms whose images lie 9.9 Å apart. There, at one mean-value k-point, away from Γ, VASP relaxed twelve defect structures with PBEsol, and then, with r²SCAN, the best at each charge that the defect held. A relaxation stops, often at its first step in the second functional, once it is predicted to gain under 4 meV more in the first or 8 meV in the second, and that gain is counted. One that runs out of steps may have up to 50 meV left. The size correction (after Kumagai and Oba) uses a static permittivity of 10.3 to 10.7 by axis.", "O₂ is taken as no richer than at 1000 K and 1 bar, and all else is at 0 K.", "Only the nearest neighbours are listed, so longer bonds may be left out.", "The remaining notes are on the crystal's structure and ground state.", "The gap in r²SCAN is typically 20 to 30% too narrow, by our tests."], "structure": {"cell": {"a": 11.766, "b": 5.283, "c": 5.275, "beta": 116.52}, "sites": [["Be", "4c", 0.1219, 0, 0.8638], ["Si", "4c", 0.1232, 0.5138, 0.379], ["As", "2a", 0, 0.2419, 0], ["As", "4c", 0.25, 0.2577, 0.7682], ["P", "2b", 0, 0.7697, 0.5]], "relaxed_in": "r²SCAN", "starting_structure": "a calculated one from the Open Quantum Materials Database"}, "values": {"host_band_gap_eV": 1.6, "stable_charges": [1, 0, -1], "transition_levels": [{"charges": "+1/0", "above_valence_band_eV": 0.56, "below_conduction_band_eV": 1.04}, {"charges": "0/-1", "above_valence_band_eV": 1.07, "below_conduction_band_eV": 0.53}], "formation_energy_with_fermi_level_at_valence_band_top_eV": {"+1": 2.8, "0": 3.36, "-1": 4.44}, "formation_energy_with_fermi_level_in_mid_gap_eV": 3.36, "growth_for_these_energies": {"favours_the_defect": "most", "chemical_potentials_from_elements_at_0_K_eV": {"O": -5.11, "P": -0.41}, "in_equilibrium_with": ["solid BeSiAs₂ from the Materials Project", "solid BeSiP₂ from the Materials Project", "solid SiAs (structure by analogy)", "solid BeO from the Materials Project"]}, "unpaired_electrons": {"+1": 0, "0": 1, "-1": 0}, "capture_of_a_carrier": {"charge_before": 1, "captures": "electron", "zero_phonon_line_eV": 1.04, "relaxation_energy_eV": 0.31, "mean_phonon_energy_meV": 34, "huang_rhys_factor": 9.2, "classical_barrier_to_nonradiative_capture_eV": 0.44, "emission_peak_if_radiative_eV": 0.73, "emission_width_at_300_K_eV": 0.32}}, "ground_state": {"method": "r²SCAN", "program": "our DFT code", "energy_above_hull_meV_per_atom": 4, "magnetic_order": "none"}, "notes_on_the_results": {"notes": ["Aligned by the mean electrostatic potential, HSE06's valence-band top lies 0.26 eV below r²SCAN's, and its conduction-band bottom 0.09 eV above r²SCAN's, whose gap is 1.25 eV with the supercell's settings. Unless it is said below, a deep level stays put while those edges move, so its depth changes by that edge's shift.", "At a charge of +1, it has 2 Be at 1.72 Å and 1 Si at 1.74 Å, where P had 2 Be at 2.18 Å and 2 Si at 2.27 Å (of which 1 Si is now 3.24 Å away), and lies 0.5 Å off the site. At a charge of 0, with one unpaired electron and 49% of the atoms' spin on one Si, it has 2 Be at 1.72 Å and 1 Si at 1.74 Å, where P had 2 Be at 2.18 Å and 2 Si at 2.27 Å (of which 1 Si is now 3.05 Å away), and lies 0.6 Å off the site. At a charge of −1, it has 2 Be at 1.64 Å and 1 Si at 1.78 Å, where P had 2 Be at 2.18 Å and 2 Si at 2.27 Å (of which 1 Si is now 2.91 Å away), and lies 0.8 Å off the site.", "These energies put the crystal 4 meV per atom above its competing phases of other formulas, which is within the functional's error, so it is taken as level with them, which narrows the chemical potentials' range or fixes them.", "At a charge of +1 the defect can capture an electron from the conduction-band bottom, which frees 1.04 eV. The atoms then move, by 1.9 amu^½ Å in mass-weighted distance, and give 0.31 eV to phonons, so the emission peaks at 0.73 eV. By the forces that set off that motion, the phonons' mean energy is 34 meV, and so the Huang–Rhys factor is 9.2. That makes the band 0.24 eV wide at half its height in the cold, and 0.32 eV at 300 K. The two states' parabolas cross 0.44 eV up, which is the classical barrier to capture without light. Any error in HSE06's gap passes into these energies. Stiff modes rule the phonons' mean energy, so the Huang–Rhys factor is a lower bound. In our tests in GaN, this method's emission peaks were 0.15 to 0.9 eV too low."]}, "run_times": {"this_property": ["Our DFT code, r²SCAN single point (8 atoms, 60 k-points): 9 s on 4 vCPUs (AMD EPYC).", "Our DFT code, HSE06 single point with band energies, 2 runs (8 atoms, 5×5×5 k-mesh, bands at 1 k-point): 63 to 67 s each on 16 vCPUs (AMD EPYC).", "Our DFT code, r²SCAN single point with band energies (8 atoms, 128 k-points, bands at 4 k-points): 13 s on 4 vCPUs (AMD EPYC).", "Our DFT code, r²SCAN DFPT Γ-point phonons, permittivity and Born charges with their ground state (8 atoms, 147 k-points, 9×9×9 k-mesh for the density and further k-points of its own for the field's response): 96 s on 16 vCPUs (AMD EPYC).", "pydefect, finite-size charge corrections, 11 runs: 2 to 4 s each on 4 vCPUs, summing to 26 s.", "Its runs, timed or not, include those on the perfect crystal, and any on an element, but not those behind its hull of competing phases."]}}